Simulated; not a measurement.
{"material": "amorphous SiO₂/largely crystalline HfO₂ with an oxide layer of 75% Sn and 25% Li", "family": "dipole layers between amorphous silica and largely crystalline hafnia", "design": {"dopant": "Sn", "codopant": "Li", "share": 25}, "added_cations_1e14_per_cm2": {"Li": 1.81, "Sn": 5.44}, "method": "Learned potentials made this structure. NEP89 quenched the two films, and PET-MAD relaxed them, and then, with every mass set to 25 u, melted the middle of the stack at 5000 K, held it at 3200 K for 4.5 ps, cooled it to 1400 K in 9 ps and then to 100 K, and relaxed it. r²SCAN at 500 eV (PAW, Γ point, dipole correction) then relaxed it for up to 12 steps, towards 0.12 eV/Å. Atoms tagged 0 stayed where the potentials put them, and those tagged 2 moved as one body. The undoped stacks' and crystalline oxides' values were calculated beforehand in the DFT code, with the same PAW files. A threshold shift is the vacuum step of a blank, which is the same stack with a layer of HfO₂, less this stack's.", "check_against_measurements": "This method missed its check: for six elements, differences between mean shifts were 0.32 V off, where 0.25 was allowed and predicting no change gives 0.44. That supports a large change's direction, and not its size. The other quantities are unchecked. No measured shift was compared for Li. No measured shift was compared for Sn.", "limits": "There is no silicon channel, gate metal or fixed charge, and the layer was put at the interface by hand. The potentials have no explicit long-range electrostatics. PET-MAD's energies favour large dipoles more than r²SCAN's do, so it probably exaggerates differences between layers. The slab's free faces can set its gap. The melt's height is fixed by an assumed volume for each oxide, which the added thickness mostly repeats.", "note": "This is one small glass. Its step scatters from glass to glass by 0.6 to 1.2 V, depending on the layer, so only the mean of many is a prediction. A state's shares are as the DFT code divides it among the atoms, and another division would give other shares.", "zero_of_the_shifts": "The blank only adds HfO₂ to HfO₂, which should shift nothing, yet its vacuum step lies 0.26 ± 0.05 V from that of the stack with no layer, for an unknown cause. So the zero of these shifts is unsure by about that much, and those from the blank were mostly more negative than the measured ones.", "threshold_shift_of_all_cells_V": {"mean": -0.307, "standard_error": 0.076, "cells": 122, "mean_from_the_stack_with_no_layer": -0.059}, "r2SCAN": {"vacuum_step_hafnia_less_silica_eV": -1.317, "slab_gap_eV": 2.078, "highest_filled_state_shares": {"O": 0.93, "Si": 0.04, "Hf": 0.0, "Sn": 0.0, "Li": 0.03}, "lowest_empty_state_shares": {"O": 0.54, "Si": 0.03, "Hf": 0.06, "Sn": 0.37, "Li": 0.0}, "threshold_shift_V": -0.232, "largest_force_left_eV_per_angstrom": 0.142, "dopants": {"Li": {"effective_coordination_number": 2.56, "oxygen_bond_angstrom": 1.861, "share_of_its_oxygens_on_Si": 1.0, "share_of_its_oxygens_on_Hf": 0.0}, "Sn": {"effective_coordination_number": 4.74, "oxygen_bond_angstrom": 2.022, "share_of_its_oxygens_on_Si": 0.6, "share_of_its_oxygens_on_Hf": 0.36}}, "Si_O_Si_bridges": 39, "oxygens_on_one_Si": 18, "O_O_bonds": 0}, "structure_from_the_learned_potentials": {"cell_angstrom": [10.5, 10.5, 29.0], "elements": "O O Si O O O O O O O Si O O O Si Si O O Si Si O O Si Si O O Si O Si Si O Si Si Si Si Si O Si Si O Si O Si O O O O O Si O O O O O O Si O O O O O O O Si O O Si O O O O O Hf O O Hf O O O O O Hf Hf Hf O Hf O O O O Hf O O O Hf O O Hf Hf O O O O O O O Hf O O O Hf Hf Hf O O O O O O O O Hf O O O Hf Hf Hf O Hf O Hf O O Hf O O O O Hf Hf Hf O O O Sn O O Sn O Sn O O Sn O Sn O Li O O Li Sn O O O", "tags": "010111010010110100001001011111000111000000000101000011110111110111111000211212212211112222212211112211211212211121122121221121121222211211221221111111111111111111111", "positions_angstrom": [[8.918, 8.432, 8.384], [2.016, 8.673, 12.33], [9.775, 1.052, 7.15], [6.82, 7.68, 17.915], [3.766, 8.934, 14.482], [6.175, 2.544, 10.989], [4.837, 8.443, 7.982], [0.087, 5.529, 10.242], [6.283, 1.078, 8.598], [0.777, 1.049, 6.563], [5.819, 1.779, 14.693], [5.702, 6.305, 5.554], [0.831, 10.005, 10.328], [5.114, 6.606, 9.977], [7.134, 6.383, 6.426], [1.717, 1.973, 12.3], [3.78, 4.45, 5.299], [2.109, 9.531, 5.438], [1.842, 8.138, 6.279], [5.511, 2.351, 7.952], [6.596, 4.785, 15.466], [2.535, 3.349, 7.252], [4.111, 5.93, 5.949], [8.977, 5.013, 10.324], [6.579, 3.515, 7.729], [1.127, 2.07, 13.773], [0.612, 1.083, 9.836], [4.223, 5.256, 12.176], [10.172, 1.805, 14.525], [1.57, 5.284, 10.764], [4.159, 5.885, 7.573], [8.142, 3.76, 7.451], [2.794, 3.078, 8.821], [2.969, 5.112, 13.249], [4.113, 6.561, 11.214], [3.22, 8.061, 13.284], [8.94, 2.442, 6.851], [2.239, 0.499, 6.136], [9.228, 8.556, 6.793], [8.087, 7.658, 6.024], [5.133, 6.892, 8.416], [8.111, 5.044, 6.426], [3.501, 2.99, 5.988], [4.367, 2.756, 9.021], [4.866, 2.257, 6.478], [0.49, 1.962, 11.212], [2.849, 6.98, 5.63], [10.448, 0.66, 15.631], [3.508, 9.333, 8.311], [3.264, 0.193, 7.417], [6.653, 6.576, 7.968], [2.259, 8.384, 7.848], [8.153, 6.321, 10.486], [4.402, 7.827, 12.176], [2.566, 6.589, 10.641], [2.236, 9.693, 11.109], [0.204, 7.961, 6.336], [2.282, 4.24, 9.756], [5.388, 0.184, 10.968], [6.918, 8.536, 14.943], [6.93, 0.694, 15.116], [2.607, 0.576, 11.914], [8.663, 4.085, 8.962], [6.542, 1.055, 10.221], [3.312, 9.453, 9.921], [8.905, 3.982, 11.597], [6.846, 9.825, 15.944], [1.964, 1.712, 9.196], [8.274, 9.831, 16.785], [9.102, 10.183, 6.541], [2.8, 1.732, 5.205], [9.939, 0.973, 8.77], [10.344, 8.021, 23.368], [4.85, 10.443, 19.999], [8.615, 2.597, 19.982], [6.843, 2.773, 23.37], [1.647, 5.023, 19.992], [1.596, 4.066, 23.742], [3.344, 1.298, 21.981], [5.174, 7.927, 19.963], [10.342, 9.272, 21.784], [3.344, 2.772, 23.368], [4.895, 1.009, 18.239], [10.378, 8.888, 19.739], [7.665, 2.76, 17.61], [8.612, 6.487, 18.466], [8.594, 1.627, 23.795], [3.344, 6.548, 21.983], [6.845, 6.548, 21.982], [8.592, 9.316, 23.742], [8.594, 5.435, 22.27], [10.002, 7.869, 17.889], [10.344, 6.55, 21.979], [1.592, 1.625, 23.793], [1.581, 1.225, 18.637], [3.945, 4.784, 17.848], [1.526, 8.738, 16.058], [10.435, 3.862, 19.658], [3.344, 8.022, 23.37], [5.093, 1.626, 23.794], [8.674, 10.392, 20.134], [1.534, 7.891, 19.953], [10.343, 1.299, 21.982], [3.372, 4.201, 14.524], [6.828, 0.387, 18.542], [5.094, 6.876, 23.794], [5.116, 6.461, 18.548], [6.843, 9.271, 21.786], [10.343, 4.023, 21.788], [10.466, 2.354, 18.186], [6.855, 9.137, 19.671], [8.729, 1.2, 18.508], [6.845, 8.02, 23.369], [1.639, 10.398, 20.162], [3.492, 7.628, 18.099], [5.089, 4.066, 23.743], [8.59, 4.068, 23.744], [5.359, 9.87, 16.709], [6.844, 1.298, 21.983], [3.116, 10.216, 17.962], [8.596, 6.875, 23.795], [5.094, 0.185, 22.27], [6.856, 5.224, 18.225], [5.308, 2.644, 19.443], [3.343, 4.022, 21.784], [3.316, 3.806, 19.617], [6.964, 3.757, 19.641], [1.592, 0.186, 22.267], [5.013, 5.156, 20.145], [5.093, 5.436, 22.27], [5.093, 9.316, 23.743], [8.592, 0.187, 22.269], [6.843, 4.021, 21.786], [8.508, 7.896, 19.953], [3.224, 8.893, 19.73], [1.592, 9.316, 23.74], [9.649, 3.213, 15.164], [8.669, 5.202, 20.155], [3.344, 9.27, 21.785], [10.344, 2.772, 23.37], [3.434, 8.77, 16.433], [1.593, 5.436, 22.27], [1.592, 6.875, 23.795], [3.215, 2.274, 18.119], [4.569, 1.135, 13.898], [6.772, 6.81, 15.816], [3.041, 2.897, 12.057], [2.728, 6.622, 13.853], [8.01, 2.39, 12.197], [6.549, 2.735, 13.597], [4.597, 1.682, 12.027], [4.845, 6.601, 16.237], [9.15, 1.323, 13.384], [4.635, 4.399, 16.018], [1.602, 4.849, 12.351], [8.493, 4.134, 16.424], [1.638, 2.574, 20.08], [10.115, 8.264, 9.71], [8.602, 6.214, 16.236], [9.75, 4.818, 17.946], [7.709, 7.485, 9.292], [10.236, 9.356, 16.488], [5.217, 2.435, 16.095], [10.468, 10.362, 18.238], [8.033, 0.892, 10.791]]}, "structure_after_r2SCAN": {"cell_angstrom": [10.5, 10.5, 29.0], "elements": "O O Si O O O O O O O Si O O O Si Si O O Si Si O O Si Si O O Si O Si Si O Si Si Si Si Si O Si Si O Si O Si O O O O O Si O O O O O O Si O O O O O O O Si O O Si O O O O O Hf O O Hf O O O O O Hf Hf Hf O Hf O O O O Hf O O O Hf O O Hf Hf O O O O O O O Hf O O O Hf Hf Hf O O O O O O O O Hf O O O Hf Hf Hf O Hf O Hf O O Hf O O O O Hf Hf Hf O O O Sn O O Sn O Sn O O Sn O Sn O Li O O Li Sn O O O", "tags": "010111010010110100001001011111000111000000000101000011110111110111111000211212212211112222212211112211211212211121122121221121121222211211221221111111111111111111111", "positions_angstrom": [[8.918, 8.432, 8.384], [2.122, 8.751, 12.351], [9.775, 1.052, 7.15], [6.945, 7.782, 17.893], [3.918, 8.929, 14.478], [6.186, 2.633, 10.928], [4.837, 8.443, 7.982], [0.141, 5.52, 10.212], [6.283, 1.078, 8.598], [0.777, 1.049, 6.563], [5.823, 1.806, 14.733], [5.702, 6.305, 5.554], [0.87, 10.082, 10.386], [5.165, 6.608, 9.977], [7.134, 6.383, 6.426], [1.767, 2.027, 12.287], [3.78, 4.45, 5.299], [2.109, 9.531, 5.438], [1.842, 8.138, 6.279], [5.511, 2.351, 7.952], [6.724, 4.859, 15.42], [2.535, 3.349, 7.252], [4.111, 5.93, 5.949], [9.011, 5.055, 10.271], [6.579, 3.515, 7.729], [1.148, 2.12, 13.754], [0.614, 1.11, 9.843], [4.275, 5.276, 12.168], [10.186, 1.928, 14.491], [1.624, 5.299, 10.767], [4.159, 5.885, 7.573], [8.142, 3.76, 7.451], [2.794, 3.078, 8.821], [3.026, 5.135, 13.246], [4.156, 6.581, 11.21], [3.315, 8.099, 13.276], [8.94, 2.442, 6.851], [2.239, 0.499, 6.136], [9.228, 8.556, 6.793], [8.087, 7.658, 6.024], [5.133, 6.892, 8.416], [8.111, 5.044, 6.426], [3.501, 2.99, 5.988], [4.367, 2.756, 9.021], [4.866, 2.257, 6.478], [0.532, 2.053, 11.199], [2.849, 6.98, 5.63], [10.389, 0.778, 15.603], [3.508, 9.333, 8.311], [3.264, 0.193, 7.417], [6.653, 6.576, 7.968], [2.259, 8.384, 7.848], [8.342, 6.467, 10.349], [4.477, 7.846, 12.152], [2.609, 6.609, 10.642], [2.282, 9.768, 11.114], [0.204, 7.961, 6.336], [2.332, 4.248, 9.776], [5.413, 0.278, 11.051], [7.055, 8.648, 14.948], [7.022, 0.812, 15.139], [2.664, 0.656, 11.907], [8.663, 4.085, 8.962], [6.536, 1.113, 10.223], [3.348, 9.486, 9.919], [8.829, 4.136, 11.603], [6.965, 9.927, 15.956], [1.958, 1.73, 9.18], [8.374, 9.931, 16.824], [9.102, 10.183, 6.541], [2.8, 1.732, 5.205], [9.939, 0.973, 8.77], [10.479, 8.134, 23.35], [4.973, 10.56, 19.993], [8.739, 2.712, 19.958], [6.979, 2.886, 23.352], [1.777, 5.144, 19.974], [1.732, 4.179, 23.724], [3.479, 1.411, 21.962], [5.306, 8.043, 19.935], [10.477, 9.385, 21.766], [3.479, 2.885, 23.35], [5.028, 1.134, 18.245], [10.516, 9.012, 19.72], [7.787, 2.863, 17.58], [8.74, 6.609, 18.437], [8.729, 1.74, 23.776], [3.479, 6.662, 21.964], [6.98, 6.661, 21.964], [8.728, 9.429, 23.724], [8.729, 5.548, 22.251], [10.139, 7.983, 17.86], [10.48, 6.663, 21.96], [1.728, 1.738, 23.774], [1.716, 1.35, 18.624], [4.07, 4.9, 17.832], [1.64, 8.94, 16.006], [10.565, 3.975, 19.64], [3.479, 8.135, 23.351], [5.229, 1.739, 23.776], [8.827, 10.507, 20.104], [1.671, 8.014, 19.927], [10.478, 1.412, 21.964], [3.466, 4.27, 14.544], [6.951, 0.514, 18.561], [5.23, 6.989, 23.776], [5.248, 6.576, 18.52], [6.978, 9.384, 21.768], [10.478, 4.136, 21.77], [10.595, 2.471, 18.178], [6.991, 9.246, 19.656], [8.859, 1.313, 18.475], [6.98, 8.134, 23.351], [1.765, 10.516, 20.142], [3.63, 7.757, 18.058], [5.225, 4.179, 23.725], [8.726, 4.181, 23.726], [5.481, 9.978, 16.714], [6.979, 1.412, 21.964], [3.244, 10.353, 17.95], [8.731, 6.988, 23.776], [5.229, 0.298, 22.251], [6.986, 5.323, 18.188], [5.447, 2.763, 19.448], [3.479, 4.135, 21.766], [3.444, 3.93, 19.606], [7.098, 3.873, 19.634], [1.728, 0.299, 22.249], [5.147, 5.282, 20.124], [5.229, 5.549, 22.252], [5.228, 9.429, 23.724], [8.728, 0.3, 22.251], [6.979, 4.134, 21.768], [8.638, 8.012, 19.93], [3.36, 9.014, 19.711], [1.727, 9.429, 23.722], [9.738, 3.358, 15.134], [8.797, 5.324, 20.132], [3.479, 9.383, 21.767], [10.479, 2.885, 23.352], [3.544, 8.908, 16.42], [1.728, 5.549, 22.252], [1.728, 6.988, 23.776], [3.354, 2.401, 18.135], [4.556, 1.121, 14.006], [6.899, 6.902, 15.776], [3.106, 2.964, 12.148], [2.793, 6.66, 13.821], [7.996, 2.484, 12.13], [6.413, 2.711, 13.482], [4.69, 1.783, 12.15], [4.982, 6.676, 16.207], [9.123, 1.498, 13.365], [4.758, 4.516, 16.004], [1.639, 4.893, 12.357], [8.603, 4.259, 16.425], [1.761, 2.692, 20.069], [9.825, 7.595, 9.749], [8.72, 6.324, 16.211], [9.871, 4.928, 17.922], [7.591, 7.64, 9.276], [10.336, 9.475, 16.467], [5.304, 2.543, 16.117], [10.613, 10.477, 18.201], [8.043, 0.976, 10.77]]}, "run_times": ["melt and quench of 2 cells with the learned potential PET-MAD, 64 runs (165 atoms): 2,043 to 7,352 s each on 4 vCPUs (AMD EPYC, Intel Xeon).", "r²SCAN relaxation, 126 runs (165 atoms): 115 to 735 s each on 16 vCPUs (AMD EPYC, Intel Xeon).", "HSE06 single point, 3 runs (165 atoms): 440 to 572 s each on 16 vCPUs (AMD EPYC)."]}